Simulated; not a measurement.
{"series": "the N vacancy in a stack of Al₂SiO₅ on GaN(0001), by its depth at interface 2, the N face, (000-1), of GaN under Al₂SiO₅", "what_changes": "its depth, and with it the local bonds and strain, and the potential of any built-in field, which in a glass is an accident of this small cell", "about": "These values are gathered from the members' own records, and the series may have further members that aren't given here. A pair of members is compared in the methods that have both. The methods disagree on it if two put it in opposite orders, each by more than any stated margin, and it's otherwise too close to tell if one is within that margin. Signs are counted likewise. A percentage is null where the mean size is within the margin. Agreement between methods doesn't show that they're right.", "quantities": [{"quantity": "the level +3/+2, in eV over the valence edge of GaN", "methods_and_checks": ["Plane-wave PAW DFT, with waves that fade out about a cutoff of 510 eV and end at 561, the one k-point (¼, ¼, ¼) and 0.01 eV of Gaussian smearing. The meta-GGA r²SCAN and the screened hybrid HSE06 each relaxed all the atoms, at a fixed lattice. Each cell is a periodic stack of 200 to 350 atoms or so, and a charge's images are corrected for in a model of layered dielectrics. Each charge has the lowest form that a search found near that site with the charge kept at the defect. Where a level lies outside the stack's gap, one of its charges is only metastable, and may lie several eV over a form that gives its carrier to the bands. A layer's band edges are calculated apart, in the same functional on a k-mesh, and lined up by the potential at its inner atoms. They are the bulk material's, and lack a thin layer's confinement, though a monolayer's are those of the lone sheet. A crystal's have r²SCAN's shift from spin–orbit coupling, which nothing else has, and a glass's lie in the tails of its bands. Against 10 measured levels of dangling bonds at Si and SiC under SiO₂, HSE06 was 0.58 eV off on average (28% of the gap). That failed our check, as it did no better between like cases than predicting no change. On Si its +1/0 levels were on average 0.31 eV too low (28%), and its 0/−1 levels 0.13 eV too high (12%). On SiC those of a C adatom over a second-layer C, which may not be the measured centre, were 2.01 eV too high (62%). On the hollow site, which was tried afterwards, its +1/0 level was 0.43 eV too low (13%), and its 0/−1 level 0.92 eV too high (28%). Against 46 measured levels of main-group defects in bulk crystals, placed in the middle of such stacks' channels, HSE06 gave a value for 43, and was 0.13 eV off on average (7% of the gap). That missed our marks, but beat predicting no change between like cases. Against 24 measured levels of transition metals placed likewise, HSE06 was 0.18 eV off on average (13% of the gap). That passed our check. Against 9 measured levels in insulators, which are less surely assigned, HSE06 gave a value for 7, and was 0.54 eV off on average (8% of the insulator's calculated gap), mostly too low. That missed our marks, but beat predicting no change between like cases. Against 36 measured valence offsets at insulators, HSE06 was 0.73 eV off on average (36% of their size), mostly too low. That missed our marks, but beat predicting no change between like cases. HSE06's isotropic hyperfine couplings were a median of 22% from 9 measured ones. That missed our marks, but beat predicting no change between like cases."], "members": [{"member": "0.8 Å into the GaN from interface 2, the N face, (000-1), of GaN under Al₂SiO₅ (at N4, which was bonded to three Ga and one Si)", "note": "In HSE06 these two charges are never the lowest together. In HSE06 these atoms have left their sites in the clean stack, by up to 1.8 Å: in charge +3, +2, +1 and 0, Si269. The energies and levels of such a charge include that rearrangement. A cell of twice the area moves HSE06's energy of charge −3 by +0.21 eV, so the values aren't converged to better than that.", "HSE06": 0.8, "HISS": 1.17, "r²SCAN": 0.19}, {"member": "3.5 Å into the GaN from interface 2, the N face, (000-1), of GaN under Al₂SiO₅ (at N37, which was bonded to four Ga)", "note": "In HSE06 these two charges are never the lowest together. In charge +1 the atoms ended in different forms in HSE06 and r²SCAN, so part of their difference is one of structure. In a cell of twice the area, charge +3 relaxed to other bonds, which is part of its change there.", "HSE06": 0.98, "HISS": 1.34, "TASK": 0.64, "r²SCAN": 0.53}, {"member": "6.1 Å into the GaN from interface 2, the N face, (000-1), of GaN under Al₂SiO₅ (at N68, which was bonded to four Ga)", "note": "In HSE06 these two charges are never the lowest together. In charge +3 the atoms ended in different forms in HSE06 and r²SCAN, so part of their difference is one of structure. In HSE06 the far atoms' potential fits the model of charge +3 poorly, so its correction is less sure.", "HSE06": 0.7, "HISS": 1.09, "TASK": 0.18, "r²SCAN": 0.07}]}, {"quantity": "the level +3/+1, in eV over the valence edge of GaN", "methods_and_checks": ["Plane-wave PAW DFT, with waves that fade out about a cutoff of 510 eV and end at 561, the one k-point (¼, ¼, ¼) and 0.01 eV of Gaussian smearing. The meta-GGA r²SCAN and the screened hybrid HSE06 each relaxed all the atoms, at a fixed lattice. Each cell is a periodic stack of 200 to 350 atoms or so, and a charge's images are corrected for in a model of layered dielectrics. Each charge has the lowest form that a search found near that site with the charge kept at the defect. Where a level lies outside the stack's gap, one of its charges is only metastable, and may lie several eV over a form that gives its carrier to the bands. A layer's band edges are calculated apart, in the same functional on a k-mesh, and lined up by the potential at its inner atoms. They are the bulk material's, and lack a thin layer's confinement, though a monolayer's are those of the lone sheet. A crystal's have r²SCAN's shift from spin–orbit coupling, which nothing else has, and a glass's lie in the tails of its bands. Against 10 measured levels of dangling bonds at Si and SiC under SiO₂, HSE06 was 0.58 eV off on average (28% of the gap). That failed our check, as it did no better between like cases than predicting no change. On Si its +1/0 levels were on average 0.31 eV too low (28%), and its 0/−1 levels 0.13 eV too high (12%). On SiC those of a C adatom over a second-layer C, which may not be the measured centre, were 2.01 eV too high (62%). On the hollow site, which was tried afterwards, its +1/0 level was 0.43 eV too low (13%), and its 0/−1 level 0.92 eV too high (28%). Against 46 measured levels of main-group defects in bulk crystals, placed in the middle of such stacks' channels, HSE06 gave a value for 43, and was 0.13 eV off on average (7% of the gap). That missed our marks, but beat predicting no change between like cases. Against 24 measured levels of transition metals placed likewise, HSE06 was 0.18 eV off on average (13% of the gap). That passed our check. Against 9 measured levels in insulators, which are less surely assigned, HSE06 gave a value for 7, and was 0.54 eV off on average (8% of the insulator's calculated gap), mostly too low. That missed our marks, but beat predicting no change between like cases. Against 36 measured valence offsets at insulators, HSE06 was 0.73 eV off on average (36% of their size), mostly too low. That missed our marks, but beat predicting no change between like cases. HSE06's isotropic hyperfine couplings were a median of 22% from 9 measured ones. That missed our marks, but beat predicting no change between like cases."], "members": [{"member": "0.8 Å into the GaN from interface 2, the N face, (000-1), of GaN under Al₂SiO₅ (at N4, which was bonded to three Ga and one Si)", "note": "In HSE06 these atoms have left their sites in the clean stack, by up to 1.8 Å: in charge +3, +2, +1 and 0, Si269. The energies and levels of such a charge include that rearrangement. A cell of twice the area moves HSE06's energy of charge −3 by +0.21 eV, so the values aren't converged to better than that.", "HSE06": 0.75, "HISS": 1.13, "r²SCAN": 0.18}, {"member": "3.5 Å into the GaN from interface 2, the N face, (000-1), of GaN under Al₂SiO₅ (at N37, which was bonded to four Ga)", "note": "In charge +1 the atoms ended in different forms in HSE06 and r²SCAN, so part of their difference is one of structure. In a cell of twice the area, charge +3 relaxed to other bonds, which is part of its change there.", "HSE06": 0.96, "HISS": 1.34, "TASK": 0.54, "r²SCAN": 0.43}, {"member": "6.1 Å into the GaN from interface 2, the N face, (000-1), of GaN under Al₂SiO₅ (at N68, which was bonded to four Ga)", "note": "In charge +3 the atoms ended in different forms in HSE06 and r²SCAN, so part of their difference is one of structure. In HSE06 the far atoms' potential fits the model of charge +3 poorly, so its correction is less sure.", "HSE06": 0.67, "HISS": 1.09, "TASK": 0.13, "r²SCAN": 0.09}]}, {"quantity": "the level +2/+1, in eV over the valence edge of GaN", "methods_and_checks": ["Plane-wave PAW DFT, with waves that fade out about a cutoff of 510 eV and end at 561, the one k-point (¼, ¼, ¼) and 0.01 eV of Gaussian smearing. The meta-GGA r²SCAN and the screened hybrid HSE06 each relaxed all the atoms, at a fixed lattice. Each cell is a periodic stack of 200 to 350 atoms or so, and a charge's images are corrected for in a model of layered dielectrics. Each charge has the lowest form that a search found near that site with the charge kept at the defect. Where a level lies outside the stack's gap, one of its charges is only metastable, and may lie several eV over a form that gives its carrier to the bands. A layer's band edges are calculated apart, in the same functional on a k-mesh, and lined up by the potential at its inner atoms. They are the bulk material's, and lack a thin layer's confinement, though a monolayer's are those of the lone sheet. A crystal's have r²SCAN's shift from spin–orbit coupling, which nothing else has, and a glass's lie in the tails of its bands. Against 10 measured levels of dangling bonds at Si and SiC under SiO₂, HSE06 was 0.58 eV off on average (28% of the gap). That failed our check, as it did no better between like cases than predicting no change. On Si its +1/0 levels were on average 0.31 eV too low (28%), and its 0/−1 levels 0.13 eV too high (12%). On SiC those of a C adatom over a second-layer C, which may not be the measured centre, were 2.01 eV too high (62%). On the hollow site, which was tried afterwards, its +1/0 level was 0.43 eV too low (13%), and its 0/−1 level 0.92 eV too high (28%). Against 46 measured levels of main-group defects in bulk crystals, placed in the middle of such stacks' channels, HSE06 gave a value for 43, and was 0.13 eV off on average (7% of the gap). That missed our marks, but beat predicting no change between like cases. Against 24 measured levels of transition metals placed likewise, HSE06 was 0.18 eV off on average (13% of the gap). That passed our check. Against 9 measured levels in insulators, which are less surely assigned, HSE06 gave a value for 7, and was 0.54 eV off on average (8% of the insulator's calculated gap), mostly too low. That missed our marks, but beat predicting no change between like cases. Against 36 measured valence offsets at insulators, HSE06 was 0.73 eV off on average (36% of their size), mostly too low. That missed our marks, but beat predicting no change between like cases. HSE06's isotropic hyperfine couplings were a median of 22% from 9 measured ones. That missed our marks, but beat predicting no change between like cases."], "members": [{"member": "0.8 Å into the GaN from interface 2, the N face, (000-1), of GaN under Al₂SiO₅ (at N4, which was bonded to three Ga and one Si)", "note": "In HSE06 these two charges are never the lowest together. In HSE06 these atoms have left their sites in the clean stack, by up to 1.8 Å: in charge +3, +2, +1 and 0, Si269. The energies and levels of such a charge include that rearrangement. A cell of twice the area moves HSE06's energy of charge −3 by +0.21 eV, so the values aren't converged to better than that.", "HSE06": 0.7, "HISS": 1.08, "TASK": 0.16, "r²SCAN": 0.16}, {"member": "3.5 Å into the GaN from interface 2, the N face, (000-1), of GaN under Al₂SiO₅ (at N37, which was bonded to four Ga)", "note": "In HSE06 these two charges are never the lowest together. In charge +1 the atoms ended in different forms in HSE06 and r²SCAN, so part of their difference is one of structure. In a cell of twice the area, charge +3 relaxed to other bonds, which is part of its change there.", "HSE06": 0.94, "HISS": 1.34, "TASK": 0.43, "r²SCAN": 0.32}, {"member": "6.1 Å into the GaN from interface 2, the N face, (000-1), of GaN under Al₂SiO₅ (at N68, which was bonded to four Ga)", "note": "In HSE06 these two charges are never the lowest together. In charge +3 the atoms ended in different forms in HSE06 and r²SCAN, so part of their difference is one of structure. In HSE06 the far atoms' potential fits the model of charge +3 poorly, so its correction is less sure.", "HSE06": 0.64, "HISS": 1.09, "TASK": 0.09, "r²SCAN": 0.11}], "agreement": {"margin": 0.05, "HISS against HSE06": {"on_each_member's_sign": {"agree": 3, "disagree": 0}, "on_each_pair's_order": {"agree": 2, "disagree": 0, "too_close_to_tell": 1}, "mean_difference": 0.41, "mean_absolute_difference_as_percent_of_the_mean_size": 53.9, "mean_absolute_difference_in_changes_between_members_as_percent_of_their_mean_size": 23.3}, "TASK against HSE06": {"on_each_member's_sign": {"agree": 3, "disagree": 0}, "on_each_pair's_order": {"agree": 3, "disagree": 0}, "mean_difference": -0.533, "mean_absolute_difference_as_percent_of_the_mean_size": 70.2, "mean_absolute_difference_in_changes_between_members_as_percent_of_their_mean_size": 13.3}, "r²SCAN against HSE06": {"on_each_member's_sign": {"agree": 3, "disagree": 0}, "on_each_pair's_order": {"agree": 2, "disagree": 0, "too_close_to_tell": 1}, "mean_difference": -0.563, "mean_absolute_difference_as_percent_of_the_mean_size": 74.1, "mean_absolute_difference_in_changes_between_members_as_percent_of_their_mean_size": 30.0}}}, {"quantity": "the level +1/0, in eV over the valence edge of GaN", "methods_and_checks": ["Plane-wave PAW DFT, with waves that fade out about a cutoff of 510 eV and end at 561, the one k-point (¼, ¼, ¼) and 0.01 eV of Gaussian smearing. The meta-GGA r²SCAN and the screened hybrid HSE06 each relaxed all the atoms, at a fixed lattice. Each cell is a periodic stack of 200 to 350 atoms or so, and a charge's images are corrected for in a model of layered dielectrics. Each charge has the lowest form that a search found near that site with the charge kept at the defect. Where a level lies outside the stack's gap, one of its charges is only metastable, and may lie several eV over a form that gives its carrier to the bands. A layer's band edges are calculated apart, in the same functional on a k-mesh, and lined up by the potential at its inner atoms. They are the bulk material's, and lack a thin layer's confinement, though a monolayer's are those of the lone sheet. A crystal's have r²SCAN's shift from spin–orbit coupling, which nothing else has, and a glass's lie in the tails of its bands. Against 10 measured levels of dangling bonds at Si and SiC under SiO₂, HSE06 was 0.58 eV off on average (28% of the gap). That failed our check, as it did no better between like cases than predicting no change. On Si its +1/0 levels were on average 0.31 eV too low (28%), and its 0/−1 levels 0.13 eV too high (12%). On SiC those of a C adatom over a second-layer C, which may not be the measured centre, were 2.01 eV too high (62%). On the hollow site, which was tried afterwards, its +1/0 level was 0.43 eV too low (13%), and its 0/−1 level 0.92 eV too high (28%). Against 46 measured levels of main-group defects in bulk crystals, placed in the middle of such stacks' channels, HSE06 gave a value for 43, and was 0.13 eV off on average (7% of the gap). That missed our marks, but beat predicting no change between like cases. Against 24 measured levels of transition metals placed likewise, HSE06 was 0.18 eV off on average (13% of the gap). That passed our check. Against 9 measured levels in insulators, which are less surely assigned, HSE06 gave a value for 7, and was 0.54 eV off on average (8% of the insulator's calculated gap), mostly too low. That missed our marks, but beat predicting no change between like cases. Against 36 measured valence offsets at insulators, HSE06 was 0.73 eV off on average (36% of their size), mostly too low. That missed our marks, but beat predicting no change between like cases. HSE06's isotropic hyperfine couplings were a median of 22% from 9 measured ones. That missed our marks, but beat predicting no change between like cases."], "members": [{"member": "0.8 Å into the GaN from interface 2, the N face, (000-1), of GaN under Al₂SiO₅ (at N4, which was bonded to three Ga and one Si)", "note": "In HSE06 these two charges are never the lowest together. In HSE06 these atoms have left their sites in the clean stack, by up to 1.8 Å: in charge +3, +2, +1 and 0, Si269. The energies and levels of such a charge include that rearrangement. A cell of twice the area moves HSE06's energy of charge −3 by +0.21 eV, so the values aren't converged to better than that.", "HSE06": 3.48, "HISS": 3.88, "TASK": 3.05, "r²SCAN": 2.8}, {"member": "3.5 Å into the GaN from interface 2, the N face, (000-1), of GaN under Al₂SiO₅ (at N37, which was bonded to four Ga)", "note": "In HSE06 these two charges are never the lowest together. In charge +1 the atoms ended in different forms in HSE06 and r²SCAN, so part of their difference is one of structure. In a cell of twice the area, charge +3 relaxed to other bonds, which is part of its change there.", "HSE06": 3.29, "HISS": 3.95, "TASK": 2.83, "r²SCAN": 2.54}, {"member": "6.1 Å into the GaN from interface 2, the N face, (000-1), of GaN under Al₂SiO₅ (at N68, which was bonded to four Ga)", "note": "In HSE06 these two charges are never the lowest together. In charge +3 the atoms ended in different forms in HSE06 and r²SCAN, so part of their difference is one of structure. In HSE06 the far atoms' potential fits the model of charge +3 poorly, so its correction is less sure.", "HSE06": 3.31, "HISS": 3.99, "TASK": 2.84, "r²SCAN": 2.6}], "agreement": {"margin": 0.05, "HISS against HSE06": {"on_each_member's_sign": {"agree": 3, "disagree": 0}, "on_each_pair's_order": {"agree": 0, "disagree": 2, "too_close_to_tell": 1}, "mean_difference": 0.58, "mean_absolute_difference_as_percent_of_the_mean_size": 17.3, "mean_absolute_difference_in_changes_between_members_as_percent_of_their_mean_size": 147.4}, "TASK against HSE06": {"on_each_member's_sign": {"agree": 3, "disagree": 0}, "on_each_pair's_order": {"agree": 2, "disagree": 0, "too_close_to_tell": 1}, "mean_difference": -0.453, "mean_absolute_difference_as_percent_of_the_mean_size": 13.5, "mean_absolute_difference_in_changes_between_members_as_percent_of_their_mean_size": 21.1}, "r²SCAN against HSE06": {"on_each_member's_sign": {"agree": 3, "disagree": 0}, "on_each_pair's_order": {"agree": 2, "disagree": 0, "too_close_to_tell": 1}, "mean_difference": -0.713, "mean_absolute_difference_as_percent_of_the_mean_size": 21.2, "mean_absolute_difference_in_changes_between_members_as_percent_of_their_mean_size": 36.8}}}, {"quantity": "the level +1/−1, in eV over the valence edge of GaN", "methods_and_checks": ["Plane-wave PAW DFT, with waves that fade out about a cutoff of 510 eV and end at 561, the one k-point (¼, ¼, ¼) and 0.01 eV of Gaussian smearing. The meta-GGA r²SCAN and the screened hybrid HSE06 each relaxed all the atoms, at a fixed lattice. Each cell is a periodic stack of 200 to 350 atoms or so, and a charge's images are corrected for in a model of layered dielectrics. Each charge has the lowest form that a search found near that site with the charge kept at the defect. Where a level lies outside the stack's gap, one of its charges is only metastable, and may lie several eV over a form that gives its carrier to the bands. A layer's band edges are calculated apart, in the same functional on a k-mesh, and lined up by the potential at its inner atoms. They are the bulk material's, and lack a thin layer's confinement, though a monolayer's are those of the lone sheet. A crystal's have r²SCAN's shift from spin–orbit coupling, which nothing else has, and a glass's lie in the tails of its bands. Against 10 measured levels of dangling bonds at Si and SiC under SiO₂, HSE06 was 0.58 eV off on average (28% of the gap). That failed our check, as it did no better between like cases than predicting no change. On Si its +1/0 levels were on average 0.31 eV too low (28%), and its 0/−1 levels 0.13 eV too high (12%). On SiC those of a C adatom over a second-layer C, which may not be the measured centre, were 2.01 eV too high (62%). On the hollow site, which was tried afterwards, its +1/0 level was 0.43 eV too low (13%), and its 0/−1 level 0.92 eV too high (28%). Against 46 measured levels of main-group defects in bulk crystals, placed in the middle of such stacks' channels, HSE06 gave a value for 43, and was 0.13 eV off on average (7% of the gap). That missed our marks, but beat predicting no change between like cases. Against 24 measured levels of transition metals placed likewise, HSE06 was 0.18 eV off on average (13% of the gap). That passed our check. Against 9 measured levels in insulators, which are less surely assigned, HSE06 gave a value for 7, and was 0.54 eV off on average (8% of the insulator's calculated gap), mostly too low. That missed our marks, but beat predicting no change between like cases. Against 36 measured valence offsets at insulators, HSE06 was 0.73 eV off on average (36% of their size), mostly too low. That missed our marks, but beat predicting no change between like cases. HSE06's isotropic hyperfine couplings were a median of 22% from 9 measured ones. That missed our marks, but beat predicting no change between like cases."], "members": [{"member": "0.8 Å into the GaN from interface 2, the N face, (000-1), of GaN under Al₂SiO₅ (at N4, which was bonded to three Ga and one Si)", "note": "In HSE06 these atoms have left their sites in the clean stack, by up to 1.8 Å: in charge +3, +2, +1 and 0, Si269. The energies and levels of such a charge include that rearrangement. A cell of twice the area moves HSE06's energy of charge −3 by +0.21 eV, so the values aren't converged to better than that.", "HSE06": 3.41, "HISS": 4.0, "TASK": 3.05, "r²SCAN": 2.77}, {"member": "3.5 Å into the GaN from interface 2, the N face, (000-1), of GaN under Al₂SiO₅ (at N37, which was bonded to four Ga)", "note": "In charge +1 the atoms ended in different forms in HSE06 and r²SCAN, so part of their difference is one of structure. In a cell of twice the area, charge +3 relaxed to other bonds, which is part of its change there.", "HSE06": 3.22, "HISS": 3.78, "TASK": 2.75, "r²SCAN": 2.55}, {"member": "6.1 Å into the GaN from interface 2, the N face, (000-1), of GaN under Al₂SiO₅ (at N68, which was bonded to four Ga)", "note": "In charge +3 the atoms ended in different forms in HSE06 and r²SCAN, so part of their difference is one of structure. In HSE06 the far atoms' potential fits the model of charge +3 poorly, so its correction is less sure.", "HSE06": 3.27, "HISS": 3.86, "TASK": 2.81, "r²SCAN": 2.63}], "agreement": {"margin": 0.05, "HISS against HSE06": {"on_each_member's_sign": {"agree": 3, "disagree": 0}, "on_each_pair's_order": {"agree": 2, "disagree": 0, "too_close_to_tell": 1}, "mean_difference": 0.58, "mean_absolute_difference_as_percent_of_the_mean_size": 17.6, "mean_absolute_difference_in_changes_between_members_as_percent_of_their_mean_size": 15.8}, "TASK against HSE06": {"on_each_member's_sign": {"agree": 3, "disagree": 0}, "on_each_pair's_order": {"agree": 2, "disagree": 0, "too_close_to_tell": 1}, "mean_difference": -0.43, "mean_absolute_difference_as_percent_of_the_mean_size": 13.0, "mean_absolute_difference_in_changes_between_members_as_percent_of_their_mean_size": 57.9}, "r²SCAN against HSE06": {"on_each_member's_sign": {"agree": 3, "disagree": 0}, "on_each_pair's_order": {"agree": 2, "disagree": 0, "too_close_to_tell": 1}, "mean_difference": -0.65, "mean_absolute_difference_as_percent_of_the_mean_size": 19.7, "mean_absolute_difference_in_changes_between_members_as_percent_of_their_mean_size": 15.8}}}, {"quantity": "the level 0/−1, in eV over the valence edge of GaN", "methods_and_checks": ["Plane-wave PAW DFT, with waves that fade out about a cutoff of 510 eV and end at 561, the one k-point (¼, ¼, ¼) and 0.01 eV of Gaussian smearing. The meta-GGA r²SCAN and the screened hybrid HSE06 each relaxed all the atoms, at a fixed lattice. Each cell is a periodic stack of 200 to 350 atoms or so, and a charge's images are corrected for in a model of layered dielectrics. Each charge has the lowest form that a search found near that site with the charge kept at the defect. Where a level lies outside the stack's gap, one of its charges is only metastable, and may lie several eV over a form that gives its carrier to the bands. A layer's band edges are calculated apart, in the same functional on a k-mesh, and lined up by the potential at its inner atoms. They are the bulk material's, and lack a thin layer's confinement, though a monolayer's are those of the lone sheet. A crystal's have r²SCAN's shift from spin–orbit coupling, which nothing else has, and a glass's lie in the tails of its bands. Against 10 measured levels of dangling bonds at Si and SiC under SiO₂, HSE06 was 0.58 eV off on average (28% of the gap). That failed our check, as it did no better between like cases than predicting no change. On Si its +1/0 levels were on average 0.31 eV too low (28%), and its 0/−1 levels 0.13 eV too high (12%). On SiC those of a C adatom over a second-layer C, which may not be the measured centre, were 2.01 eV too high (62%). On the hollow site, which was tried afterwards, its +1/0 level was 0.43 eV too low (13%), and its 0/−1 level 0.92 eV too high (28%). Against 46 measured levels of main-group defects in bulk crystals, placed in the middle of such stacks' channels, HSE06 gave a value for 43, and was 0.13 eV off on average (7% of the gap). That missed our marks, but beat predicting no change between like cases. Against 24 measured levels of transition metals placed likewise, HSE06 was 0.18 eV off on average (13% of the gap). That passed our check. Against 9 measured levels in insulators, which are less surely assigned, HSE06 gave a value for 7, and was 0.54 eV off on average (8% of the insulator's calculated gap), mostly too low. That missed our marks, but beat predicting no change between like cases. Against 36 measured valence offsets at insulators, HSE06 was 0.73 eV off on average (36% of their size), mostly too low. That missed our marks, but beat predicting no change between like cases. HSE06's isotropic hyperfine couplings were a median of 22% from 9 measured ones. That missed our marks, but beat predicting no change between like cases."], "members": [{"member": "0.8 Å into the GaN from interface 2, the N face, (000-1), of GaN under Al₂SiO₅ (at N4, which was bonded to three Ga and one Si)", "note": "In HSE06 these two charges are never the lowest together. In HSE06 these atoms have left their sites in the clean stack, by up to 1.8 Å: in charge +3, +2, +1 and 0, Si269. The energies and levels of such a charge include that rearrangement. A cell of twice the area moves HSE06's energy of charge −3 by +0.21 eV, so the values aren't converged to better than that.", "HSE06": 3.33, "HISS": 4.12, "TASK": 3.05, "r²SCAN": 2.73}, {"member": "3.5 Å into the GaN from interface 2, the N face, (000-1), of GaN under Al₂SiO₅ (at N37, which was bonded to four Ga)", "note": "In HSE06 these two charges are never the lowest together. In charge +1 the atoms ended in different forms in HSE06 and r²SCAN, so part of their difference is one of structure. In a cell of twice the area, charge +3 relaxed to other bonds, which is part of its change there.", "HSE06": 3.14, "HISS": 3.61, "TASK": 2.66, "r²SCAN": 2.56}, {"member": "6.1 Å into the GaN from interface 2, the N face, (000-1), of GaN under Al₂SiO₅ (at N68, which was bonded to four Ga)", "note": "In HSE06 these two charges are never the lowest together. In charge +3 the atoms ended in different forms in HSE06 and r²SCAN, so part of their difference is one of structure. In HSE06 the far atoms' potential fits the model of charge +3 poorly, so its correction is less sure.", "HSE06": 3.23, "HISS": 3.73, "TASK": 2.78, "r²SCAN": 2.65}], "agreement": {"margin": 0.05, "HISS against HSE06": {"on_each_member's_sign": {"agree": 3, "disagree": 0}, "on_each_pair's_order": {"agree": 3, "disagree": 0}, "mean_difference": 0.587, "mean_absolute_difference_as_percent_of_the_mean_size": 18.1, "mean_absolute_difference_in_changes_between_members_as_percent_of_their_mean_size": 168.4}, "TASK against HSE06": {"on_each_member's_sign": {"agree": 3, "disagree": 0}, "on_each_pair's_order": {"agree": 3, "disagree": 0}, "mean_difference": -0.403, "mean_absolute_difference_as_percent_of_the_mean_size": 12.5, "mean_absolute_difference_in_changes_between_members_as_percent_of_their_mean_size": 105.3}, "r²SCAN against HSE06": {"on_each_member's_sign": {"agree": 3, "disagree": 0}, "on_each_pair's_order": {"agree": 3, "disagree": 0}, "mean_difference": -0.587, "mean_absolute_difference_as_percent_of_the_mean_size": 18.1, "mean_absolute_difference_in_changes_between_members_as_percent_of_their_mean_size": 10.5}}}, {"quantity": "the formation energy of charge +3, in eV, with atoms exchanged with their elements and the Fermi level at the valence edge of GaN", "methods_and_checks": ["Plane-wave PAW DFT, with waves that fade out about a cutoff of 510 eV and end at 561, the one k-point (¼, ¼, ¼) and 0.01 eV of Gaussian smearing. The meta-GGA r²SCAN and the screened hybrid HSE06 each relaxed all the atoms, at a fixed lattice. Each cell is a periodic stack of 200 to 350 atoms or so, and a charge's images are corrected for in a model of layered dielectrics. Each charge has the lowest form that a search found near that site with the charge kept at the defect. Where a level lies outside the stack's gap, one of its charges is only metastable, and may lie several eV over a form that gives its carrier to the bands. A layer's band edges are calculated apart, in the same functional on a k-mesh, and lined up by the potential at its inner atoms. They are the bulk material's, and lack a thin layer's confinement, though a monolayer's are those of the lone sheet. A crystal's have r²SCAN's shift from spin–orbit coupling, which nothing else has, and a glass's lie in the tails of its bands. Against 10 measured levels of dangling bonds at Si and SiC under SiO₂, HSE06 was 0.58 eV off on average (28% of the gap). That failed our check, as it did no better between like cases than predicting no change. On Si its +1/0 levels were on average 0.31 eV too low (28%), and its 0/−1 levels 0.13 eV too high (12%). On SiC those of a C adatom over a second-layer C, which may not be the measured centre, were 2.01 eV too high (62%). On the hollow site, which was tried afterwards, its +1/0 level was 0.43 eV too low (13%), and its 0/−1 level 0.92 eV too high (28%). Against 46 measured levels of main-group defects in bulk crystals, placed in the middle of such stacks' channels, HSE06 gave a value for 43, and was 0.13 eV off on average (7% of the gap). That missed our marks, but beat predicting no change between like cases. Against 24 measured levels of transition metals placed likewise, HSE06 was 0.18 eV off on average (13% of the gap). That passed our check. Against 9 measured levels in insulators, which are less surely assigned, HSE06 gave a value for 7, and was 0.54 eV off on average (8% of the insulator's calculated gap), mostly too low. That missed our marks, but beat predicting no change between like cases. Against 36 measured valence offsets at insulators, HSE06 was 0.73 eV off on average (36% of their size), mostly too low. That missed our marks, but beat predicting no change between like cases. HSE06's isotropic hyperfine couplings were a median of 22% from 9 measured ones. That missed our marks, but beat predicting no change between like cases."], "members": [{"member": "0.8 Å into the GaN from interface 2, the N face, (000-1), of GaN under Al₂SiO₅ (at N4, which was bonded to three Ga and one Si)", "note": "In HSE06 these atoms have left their sites in the clean stack, by up to 1.8 Å: in charge +3, +2, +1 and 0, Si269. The energies and levels of such a charge include that rearrangement. A cell of twice the area moves HSE06's energy of charge −3 by +0.21 eV, so the values aren't converged to better than that.", "HSE06": -1.73, "HISS": -2.76}, {"member": "3.5 Å into the GaN from interface 2, the N face, (000-1), of GaN under Al₂SiO₅ (at N37, which was bonded to four Ga)", "note": "In charge +1 the atoms ended in different forms in HSE06 and r²SCAN, so part of their difference is one of structure. In a cell of twice the area, charge +3 relaxed to other bonds, which is part of its change there.", "HSE06": -1.3, "HISS": -2.21, "r²SCAN": 0.62}, {"member": "6.1 Å into the GaN from interface 2, the N face, (000-1), of GaN under Al₂SiO₅ (at N68, which was bonded to four Ga)", "note": "In charge +3 the atoms ended in different forms in HSE06 and r²SCAN, so part of their difference is one of structure. In HSE06 the far atoms' potential fits the model of charge +3 poorly, so its correction is less sure.", "HSE06": -0.49, "HISS": -1.49, "r²SCAN": 1.46}]}, {"quantity": "the formation energy of charge +2, in eV, with atoms exchanged with their elements and the Fermi level at the valence edge of GaN", "methods_and_checks": ["Plane-wave PAW DFT, with waves that fade out about a cutoff of 510 eV and end at 561, the one k-point (¼, ¼, ¼) and 0.01 eV of Gaussian smearing. The meta-GGA r²SCAN and the screened hybrid HSE06 each relaxed all the atoms, at a fixed lattice. Each cell is a periodic stack of 200 to 350 atoms or so, and a charge's images are corrected for in a model of layered dielectrics. Each charge has the lowest form that a search found near that site with the charge kept at the defect. Where a level lies outside the stack's gap, one of its charges is only metastable, and may lie several eV over a form that gives its carrier to the bands. A layer's band edges are calculated apart, in the same functional on a k-mesh, and lined up by the potential at its inner atoms. They are the bulk material's, and lack a thin layer's confinement, though a monolayer's are those of the lone sheet. A crystal's have r²SCAN's shift from spin–orbit coupling, which nothing else has, and a glass's lie in the tails of its bands. Against 10 measured levels of dangling bonds at Si and SiC under SiO₂, HSE06 was 0.58 eV off on average (28% of the gap). That failed our check, as it did no better between like cases than predicting no change. On Si its +1/0 levels were on average 0.31 eV too low (28%), and its 0/−1 levels 0.13 eV too high (12%). On SiC those of a C adatom over a second-layer C, which may not be the measured centre, were 2.01 eV too high (62%). On the hollow site, which was tried afterwards, its +1/0 level was 0.43 eV too low (13%), and its 0/−1 level 0.92 eV too high (28%). Against 46 measured levels of main-group defects in bulk crystals, placed in the middle of such stacks' channels, HSE06 gave a value for 43, and was 0.13 eV off on average (7% of the gap). That missed our marks, but beat predicting no change between like cases. Against 24 measured levels of transition metals placed likewise, HSE06 was 0.18 eV off on average (13% of the gap). That passed our check. Against 9 measured levels in insulators, which are less surely assigned, HSE06 gave a value for 7, and was 0.54 eV off on average (8% of the insulator's calculated gap), mostly too low. That missed our marks, but beat predicting no change between like cases. Against 36 measured valence offsets at insulators, HSE06 was 0.73 eV off on average (36% of their size), mostly too low. That missed our marks, but beat predicting no change between like cases. HSE06's isotropic hyperfine couplings were a median of 22% from 9 measured ones. That missed our marks, but beat predicting no change between like cases."], "members": [{"member": "0.8 Å into the GaN from interface 2, the N face, (000-1), of GaN under Al₂SiO₅ (at N4, which was bonded to three Ga and one Si)", "note": "In HSE06 these atoms have left their sites in the clean stack, by up to 1.8 Å: in charge +3, +2, +1 and 0, Si269. The energies and levels of such a charge include that rearrangement. A cell of twice the area moves HSE06's energy of charge −3 by +0.21 eV, so the values aren't converged to better than that.", "HSE06": -0.93, "HISS": -1.59, "r²SCAN": 0.47}, {"member": "3.5 Å into the GaN from interface 2, the N face, (000-1), of GaN under Al₂SiO₅ (at N37, which was bonded to four Ga)", "note": "In charge +1 the atoms ended in different forms in HSE06 and r²SCAN, so part of their difference is one of structure. In a cell of twice the area, charge +3 relaxed to other bonds, which is part of its change there.", "HSE06": -0.32, "HISS": -0.86, "r²SCAN": 1.15}, {"member": "6.1 Å into the GaN from interface 2, the N face, (000-1), of GaN under Al₂SiO₅ (at N68, which was bonded to four Ga)", "note": "In charge +3 the atoms ended in different forms in HSE06 and r²SCAN, so part of their difference is one of structure. In HSE06 the far atoms' potential fits the model of charge +3 poorly, so its correction is less sure.", "HSE06": 0.21, "HISS": -0.4, "r²SCAN": 1.54}], "agreement": {"margin": 0.05, "all methods": {"on_each_member's_sign": {"agree": 0, "disagree": 3}, "on_each_pair's_order": {"agree": 3, "disagree": 0}}, "HISS against HSE06": {"on_each_member's_sign": {"agree": 2, "disagree": 1}, "on_each_pair's_order": {"agree": 3, "disagree": 0}, "mean_difference": -0.603, "mean_absolute_difference_as_percent_of_the_mean_size": 124.0, "mean_absolute_difference_in_changes_between_members_as_percent_of_their_mean_size": 10.5}, "r²SCAN against HSE06": {"on_each_member's_sign": {"agree": 1, "disagree": 2}, "on_each_pair's_order": {"agree": 3, "disagree": 0}, "mean_difference": 1.4, "mean_absolute_difference_as_percent_of_the_mean_size": 287.7, "mean_absolute_difference_in_changes_between_members_as_percent_of_their_mean_size": 12.3}}}, {"quantity": "the formation energy of charge +1, in eV, with atoms exchanged with their elements and the Fermi level at the valence edge of GaN", "methods_and_checks": ["Plane-wave PAW DFT, with waves that fade out about a cutoff of 510 eV and end at 561, the one k-point (¼, ¼, ¼) and 0.01 eV of Gaussian smearing. The meta-GGA r²SCAN and the screened hybrid HSE06 each relaxed all the atoms, at a fixed lattice. Each cell is a periodic stack of 200 to 350 atoms or so, and a charge's images are corrected for in a model of layered dielectrics. Each charge has the lowest form that a search found near that site with the charge kept at the defect. Where a level lies outside the stack's gap, one of its charges is only metastable, and may lie several eV over a form that gives its carrier to the bands. A layer's band edges are calculated apart, in the same functional on a k-mesh, and lined up by the potential at its inner atoms. They are the bulk material's, and lack a thin layer's confinement, though a monolayer's are those of the lone sheet. A crystal's have r²SCAN's shift from spin–orbit coupling, which nothing else has, and a glass's lie in the tails of its bands. Against 10 measured levels of dangling bonds at Si and SiC under SiO₂, HSE06 was 0.58 eV off on average (28% of the gap). That failed our check, as it did no better between like cases than predicting no change. On Si its +1/0 levels were on average 0.31 eV too low (28%), and its 0/−1 levels 0.13 eV too high (12%). On SiC those of a C adatom over a second-layer C, which may not be the measured centre, were 2.01 eV too high (62%). On the hollow site, which was tried afterwards, its +1/0 level was 0.43 eV too low (13%), and its 0/−1 level 0.92 eV too high (28%). Against 46 measured levels of main-group defects in bulk crystals, placed in the middle of such stacks' channels, HSE06 gave a value for 43, and was 0.13 eV off on average (7% of the gap). That missed our marks, but beat predicting no change between like cases. Against 24 measured levels of transition metals placed likewise, HSE06 was 0.18 eV off on average (13% of the gap). That passed our check. Against 9 measured levels in insulators, which are less surely assigned, HSE06 gave a value for 7, and was 0.54 eV off on average (8% of the insulator's calculated gap), mostly too low. That missed our marks, but beat predicting no change between like cases. Against 36 measured valence offsets at insulators, HSE06 was 0.73 eV off on average (36% of their size), mostly too low. That missed our marks, but beat predicting no change between like cases. HSE06's isotropic hyperfine couplings were a median of 22% from 9 measured ones. That missed our marks, but beat predicting no change between like cases."], "members": [{"member": "0.8 Å into the GaN from interface 2, the N face, (000-1), of GaN under Al₂SiO₅ (at N4, which was bonded to three Ga and one Si)", "note": "In HSE06 these atoms have left their sites in the clean stack, by up to 1.8 Å: in charge +3, +2, +1 and 0, Si269. The energies and levels of such a charge include that rearrangement. A cell of twice the area moves HSE06's energy of charge −3 by +0.21 eV, so the values aren't converged to better than that."}, {"member": "3.5 Å into the GaN from interface 2, the N face, (000-1), of GaN under Al₂SiO₅ (at N37, which was bonded to four Ga)", "note": "In charge +1 the atoms ended in different forms in HSE06 and r²SCAN, so part of their difference is one of structure. In a cell of twice the area, charge +3 relaxed to other bonds, which is part of its change there.", "HSE06": 0.62, "HISS": 0.48, "r²SCAN": 1.47}, {"member": "6.1 Å into the GaN from interface 2, the N face, (000-1), of GaN under Al₂SiO₅ (at N68, which was bonded to four Ga)", "note": "In charge +3 the atoms ended in different forms in HSE06 and r²SCAN, so part of their difference is one of structure. In HSE06 the far atoms' potential fits the model of charge +3 poorly, so its correction is less sure.", "HSE06": 0.85, "HISS": 0.69, "r²SCAN": 1.64}]}, {"quantity": "the formation energy of charge 0, in eV, with atoms exchanged with their elements", "methods_and_checks": ["Plane-wave PAW DFT, with waves that fade out about a cutoff of 510 eV and end at 561, the one k-point (¼, ¼, ¼) and 0.01 eV of Gaussian smearing. The meta-GGA r²SCAN and the screened hybrid HSE06 each relaxed all the atoms, at a fixed lattice. Each cell is a periodic stack of 200 to 350 atoms or so, and a charge's images are corrected for in a model of layered dielectrics. Each charge has the lowest form that a search found near that site with the charge kept at the defect. Where a level lies outside the stack's gap, one of its charges is only metastable, and may lie several eV over a form that gives its carrier to the bands. A layer's band edges are calculated apart, in the same functional on a k-mesh, and lined up by the potential at its inner atoms. They are the bulk material's, and lack a thin layer's confinement, though a monolayer's are those of the lone sheet. A crystal's have r²SCAN's shift from spin–orbit coupling, which nothing else has, and a glass's lie in the tails of its bands. Against 10 measured levels of dangling bonds at Si and SiC under SiO₂, HSE06 was 0.58 eV off on average (28% of the gap). That failed our check, as it did no better between like cases than predicting no change. On Si its +1/0 levels were on average 0.31 eV too low (28%), and its 0/−1 levels 0.13 eV too high (12%). On SiC those of a C adatom over a second-layer C, which may not be the measured centre, were 2.01 eV too high (62%). On the hollow site, which was tried afterwards, its +1/0 level was 0.43 eV too low (13%), and its 0/−1 level 0.92 eV too high (28%). Against 46 measured levels of main-group defects in bulk crystals, placed in the middle of such stacks' channels, HSE06 gave a value for 43, and was 0.13 eV off on average (7% of the gap). That missed our marks, but beat predicting no change between like cases. Against 24 measured levels of transition metals placed likewise, HSE06 was 0.18 eV off on average (13% of the gap). That passed our check. Against 9 measured levels in insulators, which are less surely assigned, HSE06 gave a value for 7, and was 0.54 eV off on average (8% of the insulator's calculated gap), mostly too low. That missed our marks, but beat predicting no change between like cases. Against 36 measured valence offsets at insulators, HSE06 was 0.73 eV off on average (36% of their size), mostly too low. That missed our marks, but beat predicting no change between like cases. HSE06's isotropic hyperfine couplings were a median of 22% from 9 measured ones. That missed our marks, but beat predicting no change between like cases."], "members": [{"member": "0.8 Å into the GaN from interface 2, the N face, (000-1), of GaN under Al₂SiO₅ (at N4, which was bonded to three Ga and one Si)", "note": "In HSE06 these atoms have left their sites in the clean stack, by up to 1.8 Å: in charge +3, +2, +1 and 0, Si269. The energies and levels of such a charge include that rearrangement. A cell of twice the area moves HSE06's energy of charge −3 by +0.21 eV, so the values aren't converged to better than that.", "HSE06": 3.26, "HISS": 3.37, "r²SCAN": 3.43}, {"member": "3.5 Å into the GaN from interface 2, the N face, (000-1), of GaN under Al₂SiO₅ (at N37, which was bonded to four Ga)", "note": "In charge +1 the atoms ended in different forms in HSE06 and r²SCAN, so part of their difference is one of structure. In a cell of twice the area, charge +3 relaxed to other bonds, which is part of its change there.", "HSE06": 3.92, "HISS": 4.43, "r²SCAN": 4.01}, {"member": "6.1 Å into the GaN from interface 2, the N face, (000-1), of GaN under Al₂SiO₅ (at N68, which was bonded to four Ga)", "note": "In charge +3 the atoms ended in different forms in HSE06 and r²SCAN, so part of their difference is one of structure. In HSE06 the far atoms' potential fits the model of charge +3 poorly, so its correction is less sure.", "HSE06": 4.16, "HISS": 4.68, "r²SCAN": 4.24}], "agreement": {"margin": 0.05, "all methods": {"on_each_member's_sign": {"agree": 3, "disagree": 0}, "on_each_pair's_order": {"agree": 3, "disagree": 0}}, "HISS against HSE06": {"on_each_member's_sign": {"agree": 3, "disagree": 0}, "on_each_pair's_order": {"agree": 3, "disagree": 0}, "mean_difference": 0.38, "mean_absolute_difference_as_percent_of_the_mean_size": 10.1, "mean_absolute_difference_in_changes_between_members_as_percent_of_their_mean_size": 45.6}, "r²SCAN against HSE06": {"on_each_member's_sign": {"agree": 3, "disagree": 0}, "on_each_pair's_order": {"agree": 3, "disagree": 0}, "mean_difference": 0.113, "mean_absolute_difference_as_percent_of_the_mean_size": 3.0, "mean_absolute_difference_in_changes_between_members_as_percent_of_their_mean_size": 10.0}}}, {"quantity": "the formation energy of charge −1, in eV, with atoms exchanged with their elements and the Fermi level at the valence edge of GaN", "methods_and_checks": ["Plane-wave PAW DFT, with waves that fade out about a cutoff of 510 eV and end at 561, the one k-point (¼, ¼, ¼) and 0.01 eV of Gaussian smearing. The meta-GGA r²SCAN and the screened hybrid HSE06 each relaxed all the atoms, at a fixed lattice. Each cell is a periodic stack of 200 to 350 atoms or so, and a charge's images are corrected for in a model of layered dielectrics. Each charge has the lowest form that a search found near that site with the charge kept at the defect. Where a level lies outside the stack's gap, one of its charges is only metastable, and may lie several eV over a form that gives its carrier to the bands. A layer's band edges are calculated apart, in the same functional on a k-mesh, and lined up by the potential at its inner atoms. They are the bulk material's, and lack a thin layer's confinement, though a monolayer's are those of the lone sheet. A crystal's have r²SCAN's shift from spin–orbit coupling, which nothing else has, and a glass's lie in the tails of its bands. Against 10 measured levels of dangling bonds at Si and SiC under SiO₂, HSE06 was 0.58 eV off on average (28% of the gap). That failed our check, as it did no better between like cases than predicting no change. On Si its +1/0 levels were on average 0.31 eV too low (28%), and its 0/−1 levels 0.13 eV too high (12%). On SiC those of a C adatom over a second-layer C, which may not be the measured centre, were 2.01 eV too high (62%). On the hollow site, which was tried afterwards, its +1/0 level was 0.43 eV too low (13%), and its 0/−1 level 0.92 eV too high (28%). Against 46 measured levels of main-group defects in bulk crystals, placed in the middle of such stacks' channels, HSE06 gave a value for 43, and was 0.13 eV off on average (7% of the gap). That missed our marks, but beat predicting no change between like cases. Against 24 measured levels of transition metals placed likewise, HSE06 was 0.18 eV off on average (13% of the gap). That passed our check. Against 9 measured levels in insulators, which are less surely assigned, HSE06 gave a value for 7, and was 0.54 eV off on average (8% of the insulator's calculated gap), mostly too low. That missed our marks, but beat predicting no change between like cases. Against 36 measured valence offsets at insulators, HSE06 was 0.73 eV off on average (36% of their size), mostly too low. That missed our marks, but beat predicting no change between like cases. HSE06's isotropic hyperfine couplings were a median of 22% from 9 measured ones. That missed our marks, but beat predicting no change between like cases."], "members": [{"member": "0.8 Å into the GaN from interface 2, the N face, (000-1), of GaN under Al₂SiO₅ (at N4, which was bonded to three Ga and one Si)", "note": "In HSE06 these atoms have left their sites in the clean stack, by up to 1.8 Å: in charge +3, +2, +1 and 0, Si269. The energies and levels of such a charge include that rearrangement. A cell of twice the area moves HSE06's energy of charge −3 by +0.21 eV, so the values aren't converged to better than that.", "HSE06": 6.59, "HISS": 7.49, "r²SCAN": 6.16}, {"member": "3.5 Å into the GaN from interface 2, the N face, (000-1), of GaN under Al₂SiO₅ (at N37, which was bonded to four Ga)", "note": "In charge +1 the atoms ended in different forms in HSE06 and r²SCAN, so part of their difference is one of structure. In a cell of twice the area, charge +3 relaxed to other bonds, which is part of its change there.", "HSE06": 7.06, "HISS": 8.04, "r²SCAN": 6.57}, {"member": "6.1 Å into the GaN from interface 2, the N face, (000-1), of GaN under Al₂SiO₅ (at N68, which was bonded to four Ga)", "note": "In charge +3 the atoms ended in different forms in HSE06 and r²SCAN, so part of their difference is one of structure. In HSE06 the far atoms' potential fits the model of charge +3 poorly, so its correction is less sure.", "HSE06": 7.39, "HISS": 8.41, "r²SCAN": 6.89}], "agreement": {"margin": 0.05, "all methods": {"on_each_member's_sign": {"agree": 3, "disagree": 0}, "on_each_pair's_order": {"agree": 3, "disagree": 0}}, "HISS against HSE06": {"on_each_member's_sign": {"agree": 3, "disagree": 0}, "on_each_pair's_order": {"agree": 3, "disagree": 0}, "mean_difference": 0.967, "mean_absolute_difference_as_percent_of_the_mean_size": 13.8, "mean_absolute_difference_in_changes_between_members_as_percent_of_their_mean_size": 15.0}, "r²SCAN against HSE06": {"on_each_member's_sign": {"agree": 3, "disagree": 0}, "on_each_pair's_order": {"agree": 3, "disagree": 0}, "mean_difference": -0.473, "mean_absolute_difference_as_percent_of_the_mean_size": 6.7, "mean_absolute_difference_in_changes_between_members_as_percent_of_their_mean_size": 8.8}}}]}